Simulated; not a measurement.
{"formula": "PrPt2", "space_group": "Fd-3m", "property": "relaxed structure and ground state", "method": {"name": "HSEsol", "program": "our DFT code", "in_general": "The crystal is relaxed with density functional theory in our DFT code, a plane-wave PAW code, using HSEsol, a hybrid of PBEsol with a quarter of exact exchange at short range, with spin. DFT starts from a learned potential's guess (PET-MAD or PET-OMat) where that lies near the starting structure, and from the starting structure too where the guess goes far. A few collinear magnetic orders are tried wherever a moment survives, and the relaxation keeps the starting symmetry unless such an order lowers it. All this is at 0 K, for perfectly ordered crystals, without zero-point energy, spin–orbit coupling, a Hubbard U or long-range dispersion forces. Here r²SCAN relaxes each crystal first and searches its magnetic orders. HSEsol then relaxes it again on a coarser k-mesh, and its energy is corrected to the usual mesh by the change that r²SCAN shows between the two. In HSE06, where we tested it, that leaves an error of about 2 meV per atom in an insulator, and up to 20 in a metal. Where both functionals give a crystal no moments and a gap of over 0.15 eV, and r²SCAN shows that the coarser mesh displaces its structure, that is corrected in the same way.", "caveats": ["Holding 4f in the core can leave false steps in formation energy against La and Lu, which keep it in the valence. We haven't measured them in HSEsol. A frozen 4f shell overstates the lanthanides' contraction. In our r²SCAN tests against measured cells, insulators' volumes were typically 2% too large with Pr or Nd and 1 to 2% too small with Dy to Tm, against 0.5% too large with Y, La or Lu.", "HSEsol keeps HSE06's screening length, which HSE06's authors chose partly by its agreement with 13 solids' measured band gaps.", "Our PAW files hold the 4f electrons of Pr in the core, as those of a trivalent ion, so its 4f moments and levels are left out unless a method treats that shell by name."]}, "notes": ["Pr is calculated as trivalent, with its 4f electrons held in the core, so their moment and levels are left out. Its PAW file is pslibrary's, regenerated by Quantum ESPRESSO 7.5's atomic code with an added f projector that was set by agreement with VASP.", "Holding 4f in the core can leave false steps in formation energy against La and Lu, which keep it in the valence. We haven't measured them in HSEsol. A frozen 4f shell overstates the lanthanides' contraction. In our r²SCAN tests against measured cells, insulators' volumes were typically 2% too large with Pr or Nd and 1 to 2% too small with Dy to Tm, against 0.5% too large with Y, La or Lu.", "HSEsol began from r²SCAN's result, and ran on a coarser k-mesh. Its energy is corrected to the usual mesh by the change that r²SCAN shows between the two, which in a metal leaves it uncertain by 5 to 20 meV per atom."], "values": {"volume_Å3_per_atom": 19.05, "density_g_per_cm3": 15.43, "formation_energy_eV_per_atom": -1.157, "band_gap_eV": 0.0, "magnetic_order_without_4f_moments": "none"}, "structure": {"origin_choice": 2, "cell": {"a": 7.704}, "sites": [["Pr", "8a", 0.125, 0.125, 0.125], ["Pt", "16d", 0.5, 0.5, 0.5]], "relaxed_in": "HSEsol", "starting_structure": "a measured one from the Crystallography Open Database", "before_relaxation": {"space_group": "Fd-3m", "origin_choice": 2, "cell": {"a": 7.709}, "sites": [["Pr", "8a", 0.125, 0.125, 0.125], ["Pt", "16d", 0.5, 0.5, 0.5]]}}, "measured": ["Measured at an unlisted temperature: a = 7.709 Å (Cryst. Electr. Field Eff. f-Electron Magn., Proc. 4th Int. Conf. 1981, 13, 1982; COD 1538203). The relaxed volume is 0.2% smaller."], "notes_on_the_results": {"notes": ["Relaxed PrPt₂: space group Fd-3m, 6 atoms in the primitive cell, 19.05 Å³ per atom, 15.43 g/cm³", "Neighbours: Pr has 12 Pt at 3.19 Å and 4 Pr at 3.34 Å. Pt has 6 Pt at 2.72 Å and 6 Pr at 3.19 Å [icosahedron].", "Formation energy: −1.157 eV per atom, from double hcp Pr (space group P6_3/mmc) and fcc Pt (space group Fm-3m, ferromagnetic in the lowest state that our search found in HSEsol, unlike the real metal).", "Magnetism: no moments. Pr's 4f moment is left out, since its 4f electrons are held in the core. No lower state with moments came from a search in r²SCAN, or from a start with high spins in HSEsol.", "r²SCAN had relaxed the crystal to 19.69 Å³ per atom.", "Band gap (HSEsol): none, so it is a metal."]}, "run_times": {"this_calculation": ["The learned potential PET-OMat, first guess at the structure, which DFT may not use (6 atoms): 7 s on 4 vCPUs (Intel Xeon).", "Our DFT code, r²SCAN single point, 7 runs (6 atoms): from 3 s (7×7×7 k-mesh, light settings) to 5 s (7×7×7 k-mesh, spin-polarised, light settings) on 4 vCPUs (AMD EPYC), summing to 28 s.", "Our DFT code, r²SCAN relaxation (6 atoms, 7×7×7 k-mesh, 3 steps): 6 s on 4 vCPUs (AMD EPYC).", "Our DFT code, HSEsol single point, 3 runs (6 atoms, 5×5×5 k-mesh): from 30 s to 78 s (spin-polarised) on 16 vCPUs, summing to 2.5 min.", "Our DFT code, HSEsol relaxation (6 atoms, 5×5×5 k-mesh, 5 steps): 91 s on 16 vCPUs (Intel Xeon).", "Together these used 68 vCPU-minutes."]}}